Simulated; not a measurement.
{"formula": "SrMgSn", "space_group": "Pnma", "property": "surface energy and work function", "of": {"face": "(1 0 0)", "termination": "Sr, with Mg at 1.12 Å beneath it as cut"}, "method": {"name": "r²SCAN on a slab", "program": "dft", "known_error": "In our r²SCAN tests, work functions were 0.2 eV too low on average and up to 0.7 (37 faces of 16 crystals), and five elements' mean surface energies within 21% of measurement; compounds' are untested."}, "notes": ["The surface stress is rough: in our test on one face of a metal, it went from 0.8 to 1.9 N/m with the mesh and the thickness.", "The cut parts a slightly buckled plane of atoms, and a face that ends in the whole plane can have very different values.", "The cut breaks 13.9 Sr–Mg (3.50 to 3.75 Å), 9.2 Sr–Sn (3.49 Å), 4.6 Mg–Sn (3.05 Å) and 4.6 Sr–Sr (4.16 Å) bonds per nm², for the two new faces together.", "The slab is bare and stoichiometric. A learned potential (PET-OMat) chose its cut and starting positions, from which r²SCAN relaxed it. A reconstruction may have been missed, and no other thickness was tried.", "The values leave out spin–orbit coupling."], "caution": "The crystal's structure or ground state is in some doubt; see the notes after the results.", "values": {"surface_energy_J_per_m2": 0.72, "work_function_eV": 1.81, "tensile_surface_stress_averaged_over_directions_N_per_m": 0.5, "outer_atoms_move_out_from_slab_middle_A": {"Sr": -0.23}}, "structure": {"cell": {"a": 8.209, "b": 4.888, "c": 8.856}, "sites": [["Sr", "4c", 0.0109, 0.25, 0.1895], ["Mg", "4c", 0.1474, 0.25, 0.5678], ["Sn", "4c", 0.2788, 0.25, 0.8931]], "relaxed_in": "r²SCAN", "starting_structure": "a measured one from the Crystallography Open Database", "slab": {"atoms": 24, "thickness_A": 16.4, "surface_cell": {"a": 4.89, "b": 8.86, "gamma": 90.0}}}, "ground_state": {"method": "r²SCAN", "program": "dft", "energy_above_hull_meV_per_atom": 0, "magnetic_order": "none"}, "notes_on_the_results": {"notes": ["The slab has a gap of 0.16 eV, at whose middle the Fermi level is taken.", "The remaining notes are on the crystal's structure and ground state.", "The ground state's bands, in r²SCAN, touch or overlap only slightly, and that functional can close a real gap."]}, "run_times": {"this_property": ["The learned potential PET-OMat, first guess at the structure, which DFT may not use (12 atoms): 13 s on 4 vCPUs (AMD EPYC).", "The learned potential PET-OMat, screening and relaxations of candidate slabs, 3 runs (at most 128 atoms): from 27 s (1 face) to 3.4 min (13 faces) on 16 vCPUs, summing to 4.4 min.", "r²SCAN relaxation in a fixed cell, 3 runs (24 atoms, cell with vacuum): from 22 s (24 k-points, 4 steps) to 42 s (40 k-points, 4 steps) on 16 vCPUs (AMD EPYC), summing to 1.7 min.", "r²SCAN single point, 6 runs: from 18 s (12 atoms, 672 k-points) to 92 s (24 atoms, 84 k-points, cell with vacuum) on 16 vCPUs (AMD EPYC), summing to 3.6 min.", "r²SCAN single point with band energies, 2 runs (24 atoms, 84 k-points, bands at 22 k-points, cell with vacuum): 44 to 66 s each on 16 vCPUs (AMD EPYC).", "Together these used 3.1 vCPU-hours.", "These runs were for 3 cuts of its faces together."]}}